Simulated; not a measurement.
{"formula": "Cu3Ag", "space_group": "Cmmm", "property": "electric field gradients and quadrupole couplings", "method": {"name": "r²SCAN", "program": "dft", "known_error": "In our tests on 74 crystals, 83 quadrupole couplings of various elements lay typically 10% from the measured ones, and within 25% four times in five, though small ones can be far off."}, "notes": ["The gradients are for atoms at rest. Vzz is the tensor's principal value of largest size. A coupling is the size of eQVzz/h, for the isotope's tabulated quadrupole moment Q (Stone, IAEA, INDC(NDS)-0833, 2021). A site's number counts its element's sites in the structure's order."], "caution": "Some of these results are doubtful; see the notes after them.", "values": {"sites": {"Cu1": {"Vzz_1e21_V_per_m2": 0.71, "asymmetry": 0.06, "Vzz_axis": "at 88° to its shortest bond (to Ag)", "isotope": "63Cu", "quadrupole_coupling_size_MHz": 3.76, "highest_NQR_line_MHz": 1.88}, "Cu2": {"Vzz_1e21_V_per_m2": -0.24, "asymmetry": 0.57, "Vzz_axis": "along c", "isotope": "63Cu", "quadrupole_coupling_size_MHz": 1.25, "highest_NQR_line_MHz": 0.66}, "Cu3": {"Vzz_1e21_V_per_m2": -0.2, "asymmetry": 0.84, "Vzz_axis": "along b (along its bonds to Ag and Cu)", "isotope": "63Cu", "quadrupole_coupling_size_MHz": 1.04, "highest_NQR_line_MHz": 0.577}, "Ag": {"Vzz_1e21_V_per_m2": -0.42, "asymmetry": 0.93}}}, "structure": {"cell": {"a": 5.303, "b": 10.542, "c": 3.705}, "sites": [["Cu", "4e", 0.25, 0.25, 0], ["Cu", "4g", 0.2336, 0, 0], ["Cu", "4j", 0, 0.1198, 0.5], ["Ag", "4j", 0, 0.3709, 0.5]], "relaxed_in": "r²SCAN", "starting_structure": "a calculated one from the Open Quantum Materials Database"}, "ground_state": {"method": "r²SCAN", "program": "dft", "energy_above_hull_meV_per_atom": 95, "magnetic_order": "none"}, "notes_on_the_results": {"notes": ["At Cu2, a coarser mesh of k-points changes the gradient by 12%.", "At Cu3, a coarser mesh of k-points changes the gradient by 15%.", "By Löwdin's projections, Cu1's d orbitals hold 9.82 electrons, and dxy + dx²−y² − (dxz + dyz)/2 − dz² is 0.00, with z along the axis of Vzz; Cu2's d orbitals hold 9.82 electrons, and dxy + dx²−y² − (dxz + dyz)/2 − dz² is 0.00, with z along the axis of Vzz; Cu3's d orbitals hold 9.82 electrons, and dxy + dx²−y² − (dxz + dyz)/2 − dz² is 0.00, with z along the axis of Vzz. These counts move charge from anions to cations, so they compare only between sites with like neighbours, and to about 0.03 electron. A positive imbalance makes Vzz more positive, but uneven p orbitals, which aren't counted, often outweigh it.", "At Ag, a coarser mesh of k-points may change the gradient by up to a quarter, or by 0.04 × 10²¹ V/m² where it is small.", "Where the asymmetry is near 1, Vzz's sign and axis say little.", "The remaining notes are on the crystal's structure and ground state.", "Another structure of this formula, one from OQMD in space group P4/nmm, lies 38 meV per atom below the crystal."]}, "run_times": {"this_property": ["r²SCAN single point with electric field gradients, 2 runs (8 atoms): 15 s (1,800 k-points) and 41 s (3,840 k-points) on 16 vCPUs (AMD EPYC).", "r²SCAN single point (8 atoms, 880 k-points): 40 s on 4 vCPUs (AMD EPYC).", "Together these used 18 vCPU-minutes."]}}